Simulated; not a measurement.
{"formula": "PdNTe", "space_group": "P2_1/c", "property": "electric field gradients and quadrupole couplings", "method": {"name": "r²SCAN+rVV10", "program": "dft", "known_error": "In our tests on 74 crystals, 83 quadrupole couplings of various elements lay typically 10% from the measured ones, and within 25% four times in five, though small ones can be far off."}, "notes": ["The gradients are for atoms at rest. Vzz is the tensor's principal value of largest size. A coupling is the size of eQVzz/h, for the isotope's tabulated quadrupole moment Q (Stone, IAEA, INDC(NDS)-0833, 2021).", "Spin–orbit coupling is left out, which can move the gradients at and beside Te. In our tests it moved some heavy elements' by next to nothing, and Bi's in Bi₂Se₃ by over half."], "caution": "Some of these results are doubtful; see the notes after them.", "values": {"sites": {"Pd": {"Vzz_1e21_V_per_m2": null}, "N": {"Vzz_1e21_V_per_m2": -11.4, "asymmetry": 0.01, "Vzz_axis": "towards a neighbouring N", "isotope": "14N", "quadrupole_coupling_size_MHz": 5.63, "highest_NQR_line_MHz": 4.24}, "Te": {"Vzz_1e21_V_per_m2": -20.8, "asymmetry": 0.62}}}, "structure": {"cell": {"a": 11.08, "b": 3.669, "c": 6.621, "beta": 97.2}, "sites": [["Pd", "4e", 0.072, 0.2498, 0.3901], ["N", "4e", 0.4696, 0.0939, 0.4539], ["Te", "4e", 0.1825, 0.7501, 0.1632]], "relaxed_in": "r²SCAN+rVV10", "starting_structure": "a calculated one from the Alexandria database"}, "ground_state": {"method": "r²SCAN+rVV10", "program": "dft", "energy_above_hull_meV_per_atom": 97, "magnetic_order": "none"}, "notes_on_the_results": {"notes": ["In 10²¹ V/m², Vzz comes out as −6.24 (asymmetry 0.03) at Pd. That isn't given as a value, since it's what is left of large parts that cancel, on which our codes have disagreed.", "Among the atoms of N, Vzz lies along 2 different directions.", "By Löwdin's projections, N's p orbital along the axis of Vzz holds 1.36 electrons, and the two across it 0.99 each on average. These counts move charge from anions to cations, so they compare only between sites with like neighbours, and to about 0.03 electron. In our tests such counts followed large changes of a gradient, but not always those of about 10%.", "At Te, a coarser mesh of k-points may change the gradient by up to a quarter, or by 0.04 × 10²¹ V/m² where it is small."]}, "run_times": {"this_property": ["r²SCAN+rVV10 single point with electric field gradients, 2 runs (12 atoms): 13 s (336 k-points) and 24 s (720 k-points) on 16 vCPUs (AMD EPYC).", "r²SCAN+rVV10 single point (12 atoms, 336 k-points): 14 s on 16 vCPUs (AMD EPYC).", "Together these used 14 vCPU-minutes."]}}